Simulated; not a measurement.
{"formula": "SrCuO2", "space_group": "P4/mmm", "property": "refractive index and optical absorption", "method": {"name": "r²SCAN by independent particles, moved to HSE06's gap, without excitons, local fields, phonons or spin–orbit coupling", "program": "dft", "known_error": "We have no test on magnets, and in our tests on 54 other crystals with direct gaps over 1.2 eV, it missed the refractive index measured below the gap by 3% on average."}, "notes": ["The onsets share the error of HSE06's gap. In our tests on nine magnetic oxides of copper, HSE06's gap was always wider than the measured one, by 1.4 eV on average.", "The remaining notes are on the crystal's structure and ground state.", "r²SCAN can choose the wrong magnetic order, or give one to a crystal that really has none."], "caution": "Some of these results are doubtful; see the notes after them.", "structure": {"cell": {"a": 3.91, "c": 3.444}, "sites": [["Sr", "1a", 0, 0, 0], ["Cu", "1d", 0.5, 0.5, 0.5], ["O", "2e", 0, 0.5, 0.5]], "relaxed_in": "r²SCAN", "starting_structure": "a guess, made by putting other elements into another crystal's structure, and relaxing or resizing it with learned potentials"}, "values": {"refractive_index_at_long_wavelengths": 2.49, "electronic_permittivity": 6.18, "refractive_index_at_589_nm": 2.88, "refractive_index_at_589_nm_by_polarisation": {"across c": 3.23, "along c": 1.97}, "birefringence_at_long_wavelengths": 0.795, "birefringence_at_589_nm": 1.259, "abbe_number": null, "onset_of_direct_absorption_at_1_per_μm_eV": 2.91, "onset_above_band_gap_eV": 0.74, "onset_of_direct_absorption_at_10_per_μm_eV": 2.93, "direct_absorption_at_589_nm_per_μm": 0, "efficiency_of_an_ideal_solar_cell_0.5_μm_thick_by_direct_absorption_percent": 4.1}, "ground_state": {"method": "r²SCAN", "program": "dft", "energy_above_hull_meV_per_atom": 9, "magnetic_order": "antiferromagnetic"}, "notes_on_the_results": {"notes": ["Every transition is moved up by 1.82 eV, which makes the least direct gap 2.71 eV, as in HSE06. The band gap in HSE06 is 2.16 eV, and without phonons nothing is absorbed between the two.", "The transition across r²SCAN's least direct gap is forbidden or nearly so: its Kane energy 2|p|²/m is under 0.01 eV. The first transition at that point whose mean Kane energy is 1 eV or more lies 2.75 eV higher.", "The polarisations' onsets lie close together: their spread, from where one reaches 1 per μm to where all do, is 0.08 eV.", "Up to 10 eV, the mean ε₂, smoothed, has peaks of 24 at 3.1 eV, 2.7 at 4.4 eV and 3.5 at 5.8 eV.", "The mean index rises by 0.5642 from 656 to 486 nm, for an Abbe number of 3.3, which doesn't count, since the crystal absorbs at or near those wavelengths.", "Sunlight (AM1.5G) offers 11.3 mA/cm² above the band gap of 2.16 eV, of which a film 500 nm thick on a mirror, with no reflection at its front, absorbs 2.5 by direct transitions. With only the radiative loss of a perfect absorber with that gap, a film's efficiency would be 4.1%. With so indirect a gap a real film also absorbs with a phonon's help, as silicon does, and could be far more efficient. That is as uncertain as the absorption near the edge.", "The shift exceeds the gap that it corrects, so the strength of the absorption near the edge is uncertain. Where that absorption is strong, the index is uncertain too, even at long wavelengths. In a magnet one shift for all transitions is crude, and those within an ion's own shell, which colour many such crystals, are missing.", "The remaining notes are on the crystal's structure and ground state.", "The crystal's relaxation began in space group C2/m with 8 atoms in the primitive cell, and ended within 0.03 Å of the higher symmetry of space group P4/mmm.", "The crystal lies 9 meV per atom above another structure of this formula, one from the Materials Project in space group Cmcm.", "Without a U, the gap in r²SCAN of a compound with moments on an open d shell can be several times too narrow."]}, "run_times": {"this_property": ["HSE06 single point with band energies (8 atoms, 75 k-points, bands at 3 k-points, spin-polarised): 15 s on 16 vCPUs (AMD EPYC).", "r²SCAN single point with independent-particle optics, 2 runs (8 atoms, 7×7×7 k-mesh, spin-polarised): 21 s (1 k-point for the optics, 21 empty bands) and 2.9 min (34 empty bands) on 4 vCPUs (AMD EPYC).", "Together these used 17 vCPU-minutes."]}}